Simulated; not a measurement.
{"formula": "C12H6N4", "space_group": "P-1", "property": "band gap", "method": {"name": "HSE06, without phonons or spin–orbit coupling, but for the values that name the coupling", "program": "dft", "known_error": ""}, "notes": ["HSE06's band edges were sought on its k-mesh, at points where the ground state's bands lie at or near their edges, and where its own levels pointed to a narrower gap. So a place that symmetry doesn't fix is usually taken from those bands, and is only rough.", "Coordinates of k are in the reciprocal axes of the conventional cell."], "values": {"band_gap_eV": 3.53, "gap_type": "indirect, but nearly direct", "valence_top_at": "near k = (0.11, −0.38, 0.06)", "conduction_bottom_at": "zone-boundary point k = (0, 0.5, 0)", "least_direct_gap_eV": 3.54, "least_direct_gap_at": "zone-boundary point k = (0, 0.5, 0)", "band_gap_with_spin_orbit_eV": 3.53}, "structure": {"cell": {"a": 3.67, "b": 5.735, "c": 10.878, "alpha": 94.48, "beta": 95.38, "gamma": 94.54}, "sites": [["C", "2i", 0.0288, 0.3321, 0.2359], ["C", "2i", 0.0267, 0.9619, 0.9353], ["C", "2i", 0.0822, 0.268, 0.1143], ["C", "2i", 0.133, 0.8366, 0.6954], ["C", "2i", 0.2012, 0.7823, 0.5706], ["C", "2i", 0.2342, 0.0634, 0.7527], ["H", "2i", 0.111, 0.5074, 0.2788], ["H", "2i", 0.2091, 0.3919, 0.0578], ["H", "2i", 0.361, 0.1954, 0.7003], ["N", "2i", 0.1828, 0.1243, 0.8692], ["N", "2i", 0.2636, 0.7401, 0.4695]], "relaxed_in": "r²SCAN+rVV10", "starting_structure": "a measured one from the Crystallography Open Database"}, "ground_state": {"method": "r²SCAN+rVV10", "program": "dft", "energy_above_hull_meV_per_atom": 293, "band_gap_eV": 2.87, "magnetic_order": "none"}, "notes_on_the_results": {"notes": ["At their nearest, the two edges' k-points lie 0.25 Å⁻¹ apart.", "Spin–orbit coupling doesn't change the gap in r²SCAN on this structure, and so is taken not to change HSE06's.", "The remaining notes are on the crystal's structure and ground state.", "Its volume ends 5% smaller than in the measured structure from which it began. The calculation leaves out thermal and zero-point expansion."]}, "run_times": {"this_property": ["HSE06 single point with band energies (22 atoms, 42 k-points, bands at 8 k-points): 17 s on 16 vCPUs (AMD EPYC).", "r²SCAN single point (22 atoms, 40 k-points): 7 s on 4 vCPUs (AMD EPYC).", "r²SCAN single point (22 atoms, 180 k-points): 8 s on 16 vCPUs (AMD EPYC).", "r²SCAN single point with band energies, 2 runs (22 atoms, 40 k-points): 5 s (bands at 39 k-points) and 10 s (bands at 177 k-points) on 16 vCPUs (AMD EPYC).", "r²SCAN single point with band energies (22 atoms, 40 k-points, bands at 15 k-points): 9 s on 4 vCPUs (AMD EPYC).", "r²SCAN+SOC single point with band energies (22 atoms, 40 k-points, with a search for the band edges over many further k-points): 13 s on 16 vCPUs (AMD EPYC).", "Together these used 15 vCPU-minutes.", "Of these, the runs added for a study of the band edges with spin–orbit coupling (methods run: r²SCAN, r²SCAN+SOC) used 11 vCPU-minutes.", "A calculation may also rest on runs that weren't added for it."]}}